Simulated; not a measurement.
{"subject": "A step of wet etching: the Si–H bond of Si(SiH₃)(CH₃)(OH)–H, attacked in water by peracetic acid, as an oxidant, with 3 further water molecules", "context": "The cluster is a free molecule that stands for one site of silicon with carbon, with no lattice to hold it. The etchant is met in mixtures of HF, H₂O₂ and acetic acid. Clusters and etchants are crossed systematically, so this needn't be a workable etch, and one step's rate isn't a film's etch rate.", "cluster_smiles": "C[Si:1](O)([SiH3])[H:2]", "etchant_smiles": "[OH:3][O:4]C(C)=O", "numbered_atoms": "1 is the centre, 2 leaves it, and 3 or an atom like it attacks, and parts from 4. Protons on N, O, S and halogens are free to move, so the names are of the starting forms.", "total_charge": 0, "method": {"search": "A learned potential (OrbMol-v2), with a correction for the solvent that we fitted to DFT, searched at random for the complexes, intermediates and saddles, with protons passing directly or by way of the other molecules. It kept only paths on which the named etchant breaks the named bond, though a water may bind the centre too, and which leave the cluster's other bonds whole. So an attack by another of the molecules, on another bond or on a capping group may be faster. Most of that search ran on a quicker network that we taught to copy the potential, which then refined the lowest. A further search sought only a 1,2-shift, in which the oxidant's O binds one end of the bond, and the other end moves on to it as the oxidant splits. All structures are closed shells, so no path by way of radicals, or of the solid's own electrons and holes, was searched.", "structures_and_vibrations": "B3LYP-D4 in PySCF, in a C-PCM continuum of water with SMD's radii (but at least 2 Å for metals), then converged the lowest candidates, followed each saddle downhill to both its ends by relaxations in short steps, and gave the vibrations, by differences of its forces. Its basis is def2-SVP on H to F, and def2-TZVP on heavier atoms without the main groups' f functions, with diffuse functions on N, chalcogens and halogens. Every structure, vibration and energy here is from DFT or beyond. ", "energies": "Final energies are single points by PySCF, in the def2-TZVPD basis with density fitting, in SMD's continuum of water at 25 °C, with SMD18's radii for Br and I and at least 2 Å for each metal. Elements past Kr have def2's scalar-relativistic core potentials, and there is no other relativity, no spin–orbit coupling and no counterpoise correction. The second continuum is C-PCM, with 1.2 times the van der Waals radii (1.32 Å for H, and at least 2.4 Å for metals) and no surface tensions. The values in a vacuum are on the same structures. There most ions with two or more negative charges don't bind their last electrons, which only the basis holds in. CCSD(T) is a composite estimate of its basis limit in a vacuum, with ωB97M-V's solvation energy added: Hartree–Fock in quadruple zeta, MP2's correlation extrapolated from triple and quadruple zeta (both by PySCF), and Psi4's DLPNO-CCSD(T) less its local MP2 in triple zeta, with its normal cut-offs, but for a tight one on pairs and looser ones on triples. The bases are jun-cc-pV(n+d)Z for H, B to F and Al to Cl, cc-pwCVnZ for the d block, and aug-cc-pwCVnZ less its highest diffuse shell for the heavier p block, with core potentials from Cu on. The d block's outer cores and the heavier p block's d shells are correlated, and other cores are frozen. On 14 small reactions of ours, the local approximation was 0.014 eV (0.6% of their mean size) from canonical CCSD(T) on average, and at most 0.04 eV (3%), and bound every complex a little too weakly.", "charges_and_bond_orders": "Charges, Wiberg's bond orders (both in intrinsic atomic orbitals) and frontier levels are ωB97M-V's in SMD. Atoms are numbered by their lines in that point's own structure, and angles are in degrees.", "free_energies": "A free energy adds to each method's energy the zero-point and thermal terms of a rigid rotor and harmonic oscillator, with Grimme's free-rotor entropy for soft modes, at 1 mol/L. Each state is the lowest arrangement that was found for it, with no symmetry number or entropy of conformers, so values are for one bond. Changes of conformer and of hydrogen bonds, the moves of protons away from an intermediate's centre or within the reactants' and products' complexes, and a metal's uptake of water are all taken to be fast.", "barriers_and_rates": "The barrier is the largest rise in free energy along the path, from the separate reactants, their complex, or any intermediate that is reached before that rise's top. B3LYP-D4, with estimated thermal terms, judges which minima off the path are so reached. But where such a minimum seemed deep enough to raise the barrier, and its way in lay within about 30 kJ/mol of that top, ωB97M-V at 25 °C settles it for all methods. Every method's barrier is along the path that is lowest by ωB97M-V, which needn't be its own lowest. Rates are Eyring's, with no tunnelling or recrossing. The continuum is that of pure water at 25 °C at every temperature, which is a rough stand-in for a hot or concentrated bath, and its own entropy is counted in the energy. Bringing molecules together costs a gas's entropy here, so a barrier from the separate reactants probably grows too fast with temperature, by roughly 15 kJ/mol in 100 K, and these rates give no reliable activation energy."}, "known_errors": "These calculations missed their check against measurements, in every method. On 31 measured rates of molecules in water, ωB97M-V's barriers are 13 kJ/mol (17%) off on average, which is over a hundredfold in rate. It orders 49 of 53 clearly different pairs of molecules' rates rightly, but its differences are about as far off as the measured ones are large. Against 19 etch rates of Si, Ge and their compounds, each taken as one site's barrier, it's 27 kJ/mol (30%) off, and orders only 16 of 21 clear pairs rightly, so it doesn't predict selectivities. Its 22 activation energies are 30 kJ/mol (51%) too low on average. No molecule tested an oxidation, fluoride's attack on Si, or any bond of Si or Ge but Si–O, and nothing tested HfO₂, ZrO₂, a low-k film or any III–V compound but AlN. For Si–Si and Si–H bonds, ωB97M-V's barriers are 4 kJ/mol (5%) off on average against five etch rates of silicon, in baths with no oxidant. In our oxidations by peroxides, ωB97M-V is on average 14 kJ/mol (about 12% of the barrier) above CCSD(T) at 100 highest saddles whose O–O is over 1.7 Å, by up to 49, but on average level with it at 292 shorter ones. So a barrier with a long O–O is probably too high, and its choice between two mechanisms with unlike O–O lengths is unreliable. The products' complex is the lowest oxidised form that was found, which may lie further steps beyond the last saddle. In our own tests, three new searches in place of the one, with an earlier and less thorough way of following them up, moved 102 barriers by 4 kJ/mol (6%) on average, 13 of them by over 10, and by at most 26. Converging and vibrating the structures again in a triple-zeta basis on every atom moved 21 smaller cases' barriers by 1.2 kJ/mol (1.4%) on average, and by at most 4. The forces leave out the grid's response. Adding it, on a finer grid, moved 34 structures' free energies by 0.3 kJ/mol on average (0.4% of a typical barrier), and by at most 3.", "separate_reactants": {"about": "The zero of every level is the cluster alone at 1 mol/L, and the etchant together with its waters at 1 mol/L, each in the continuum.", "cluster": {"centre": "Si2", "centre's_charge": 1.09, "centre's_neighbours": [{"atoms": "Si2–H8", "group": "H, which leaves", "length_ang": 1.492, "bond_order": 0.89, "charge": -0.19}, {"atoms": "Si2–C1", "group": "CH₃", "length_ang": 1.858, "bond_order": 0.88, "charge": -0.9, "angle_from_the_leaving_atom": 110}, {"atoms": "Si2–O3", "group": "OH", "length_ang": 1.675, "bond_order": 0.73, "charge": -0.91, "hydrogen_bonds_accepted": 0, "angle_from_the_leaving_atom": 109}, {"atoms": "Si2–Si4", "group": "SiH₃", "length_ang": 2.355, "bond_order": 0.94, "charge": 0.32, "angle_from_the_leaving_atom": 109}], "highest_filled_eV": -9.575, "lowest_empty_eV": 0.987}, "etchant_with_its_waters": {"molecules": "C₂H₄O₃ + 3 H₂O", "highest_filled_eV": -11.032}}, "mechanism": "oxidation in several steps", "lowest_path_found": [{"point": "the reactants' complex", "molecules": "C₂H₄O₃ + Si₂CH₈O + 3 H₂O", "free_energy_at_25_C_kJ_per_mol": {"ωB97M-V": 19.0, "PBE0-D3(BJ)": 16.5, "r²SCAN-D4": 17.5, "LC-ωPBE-D3(BJ)": 18.4, "ωB97M-V in C-PCM": 23.7}, "energy_without_thermal_terms_by_ωB97M-V_kJ_per_mol": -35.9, "centre": "Si2", "centre's_charge": 1.06, "centre's_neighbours": [{"atoms": "Si2–H5", "group": "H, which leaves", "length_ang": 1.494, "bond_order": 0.88, "charge": -0.19}, {"atoms": "Si2–C1", "group": "CH₃", "length_ang": 1.861, "bond_order": 0.88, "charge": -0.89, "angle_from_the_leaving_atom": 109}, {"atoms": "Si2–O3", "group": "OH", "length_ang": 1.666, "bond_order": 0.74, "charge": -0.89, "hydrogen_bonds_accepted": 1, "angle_from_the_leaving_atom": 109}, {"atoms": "Si2–Si4", "group": "SiH₃", "length_ang": 2.355, "bond_order": 0.95, "charge": 0.33, "angle_from_the_leaving_atom": 107}]}, {"point": "saddle 1", "what": "Between the two ends of its descents, Si2–O6 forms.", "unstable_mode_per_cm": "71i", "that_mode_mostly_changes": ["Si2–O6"], "free_energy_at_25_C_kJ_per_mol": {"ωB97M-V": 98.2, "PBE0-D3(BJ)": 96.8, "r²SCAN-D4": 87.7, "LC-ωPBE-D3(BJ)": 102.2, "ωB97M-V in C-PCM": 107.2}, "energy_without_thermal_terms_by_ωB97M-V_kJ_per_mol": 32.1, "centre": "Si2", "centre's_charge": 1.06, "centre's_neighbours": [{"atoms": "Si2–H5", "group": "H, which leaves", "length_ang": 1.514, "bond_order": 0.85, "charge": -0.23}, {"atoms": "Si2–C1", "group": "CH₃", "length_ang": 1.869, "bond_order": 0.86, "charge": -0.89, "angle_from_the_leaving_atom": 102}, {"atoms": "Si2–O3", "group": "OH", "length_ang": 1.712, "bond_order": 0.67, "charge": -0.84, "hydrogen_bonds_accepted": 1, "angle_from_the_leaving_atom": 97}, {"atoms": "Si2–Si4", "group": "SiH₃", "length_ang": 2.343, "bond_order": 0.95, "charge": 0.34, "angle_from_the_leaving_atom": 101}, {"atoms": "Si2–O6", "group": "O(O)", "length_ang": 2.425, "bond_order": 0.14, "charge": -0.56, "hydrogen_bonds_accepted": 1, "angle_from_the_leaving_atom": 170}]}, {"point": "intermediate 1", "what": "an adduct", "molecules": "Si₂C₃H₁₁O₄⁻ + H₃O⁺ + 2 H₂O", "free_energy_at_25_C_kJ_per_mol": {"ωB97M-V": 84.7, "PBE0-D3(BJ)": 82.1, "r²SCAN-D4": 74.1, "LC-ωPBE-D3(BJ)": 84.5, "ωB97M-V in C-PCM": 97.7}, "energy_without_thermal_terms_by_ωB97M-V_kJ_per_mol": 25.1, "centre": "Si2", "centre's_charge": 1.06, "centre's_neighbours": [{"atoms": "Si2–H5", "group": "H, which leaves", "length_ang": 1.491, "bond_order": 0.86, "charge": -0.19}, {"atoms": "Si2–C1", "group": "CH₃", "length_ang": 1.881, "bond_order": 0.85, "charge": -0.88, "angle_from_the_leaving_atom": 120}, {"atoms": "Si2–O3", "group": "OH", "length_ang": 1.796, "bond_order": 0.53, "charge": -0.9, "hydrogen_bonds_accepted": 1, "angle_from_the_leaving_atom": 88}, {"atoms": "Si2–Si4", "group": "SiH₃", "length_ang": 2.374, "bond_order": 0.92, "charge": 0.28, "angle_from_the_leaving_atom": 125}, {"atoms": "Si2–O6", "group": "O(O)", "length_ang": 1.989, "bond_order": 0.36, "charge": -0.52, "hydrogen_bonds_accepted": 1, "angle_from_the_leaving_atom": 75}]}, {"point": "saddle 2", "what": "Between the two ends of its descents, H29 moves from O13 to O3 and H30 moves from O12 to O13.", "unstable_mode_per_cm": "430i", "that_mode_mostly_changes": ["O13–H30", "O12–H30"], "free_energy_at_25_C_kJ_per_mol": {"ωB97M-V": 80.4, "PBE0-D3(BJ)": 76.7, "r²SCAN-D4": 68.1, "LC-ωPBE-D3(BJ)": 79.1, "ωB97M-V in C-PCM": 91.6}, "energy_without_thermal_terms_by_ωB97M-V_kJ_per_mol": 26.1, "note": "By ωB97M-V, with the thermal terms, it lies under a neighbouring minimum, and so is no barrier from that side.", "centre": "Si2", "centre's_charge": 1.06, "centre's_neighbours": [{"atoms": "Si2–H5", "group": "H, which leaves", "length_ang": 1.492, "bond_order": 0.86, "charge": -0.19}, {"atoms": "Si2–C1", "group": "CH₃", "length_ang": 1.88, "bond_order": 0.85, "charge": -0.88, "angle_from_the_leaving_atom": 120}, {"atoms": "Si2–O3", "group": "OH", "length_ang": 1.811, "bond_order": 0.51, "charge": -0.89, "hydrogen_bonds_accepted": 1, "angle_from_the_leaving_atom": 87}, {"atoms": "Si2–Si4", "group": "SiH₃", "length_ang": 2.374, "bond_order": 0.92, "charge": 0.28, "angle_from_the_leaving_atom": 125}, {"atoms": "Si2–O6", "group": "O(O)", "length_ang": 1.965, "bond_order": 0.38, "charge": -0.52, "hydrogen_bonds_accepted": 1, "angle_from_the_leaving_atom": 76}], "other_changing_bonds": [{"atoms": "O3–H29", "length_ang": 1.541, "bond_order": 0.19}, {"atoms": "O12–H30", "length_ang": 1.158, "bond_order": 0.47}, {"atoms": "O13–H29", "length_ang": 1.029, "bond_order": 0.65}, {"atoms": "O13–H30", "length_ang": 1.268, "bond_order": 0.37}]}, {"point": "intermediate 2", "what": "an adduct", "molecules": "Si₂C₃H₁₂O₄ + 3 H₂O", "free_energy_at_25_C_kJ_per_mol": {"ωB97M-V": 40.9, "PBE0-D3(BJ)": 46.5, "r²SCAN-D4": 43.9, "LC-ωPBE-D3(BJ)": 44.5, "ωB97M-V in C-PCM": 43.3}, "energy_without_thermal_terms_by_ωB97M-V_kJ_per_mol": -10.6, "centre": "Si2", "centre's_charge": 0.99, "centre's_neighbours": [{"atoms": "Si2–H5", "group": "H, which leaves", "length_ang": 1.478, "bond_order": 0.9, "charge": -0.15}, {"atoms": "Si2–C1", "group": "CH₃", "length_ang": 1.871, "bond_order": 0.88, "charge": -0.88, "angle_from_the_leaving_atom": 119}, {"atoms": "Si2–O3", "group": "OH₂", "length_ang": 2.299, "bond_order": 0.21, "charge": -0.74, "hydrogen_bonds_accepted": 0, "angle_from_the_leaving_atom": 78}, {"atoms": "Si2–Si4", "group": "SiH₃", "length_ang": 2.344, "bond_order": 0.96, "charge": 0.36, "angle_from_the_leaving_atom": 118}, {"atoms": "Si2–O6", "group": "O(O)", "length_ang": 1.796, "bond_order": 0.54, "charge": -0.51, "hydrogen_bonds_accepted": 1, "angle_from_the_leaving_atom": 88}], "imaginary_modes_counted_as_real_per_cm": ["17i"]}, {"point": "saddle 3", "what": "Between the two ends of its descents, H5–O6 forms, Si2–H5 breaks, O6–O7 breaks and H17 moves from O3 to O11.", "unstable_mode_per_cm": "547i", "that_mode_mostly_changes": ["H5–O6", "O6–O7"], "free_energy_at_25_C_kJ_per_mol": {"ωB97M-V": 108.8, "PBE0-D3(BJ)": 94.5, "r²SCAN-D4": 64.0, "LC-ωPBE-D3(BJ)": 126.1, "ωB97M-V in C-PCM": 115.0}, "energy_without_thermal_terms_by_ωB97M-V_kJ_per_mol": 48.3, "centre": "Si2", "centre's_charge": 1.13, "centre's_neighbours": [{"atoms": "Si2–H5", "group": "H, which leaves", "length_ang": 1.587, "bond_order": 0.59, "charge": -0.19}, {"atoms": "Si2–C1", "group": "CH₃", "length_ang": 1.871, "bond_order": 0.84, "charge": -0.9, "angle_from_the_leaving_atom": 99}, {"atoms": "Si2–O3", "group": "OH₂", "length_ang": 1.861, "bond_order": 0.43, "charge": -0.72, "hydrogen_bonds_accepted": 0, "angle_from_the_leaving_atom": 161}, {"atoms": "Si2–Si4", "group": "SiH₃", "length_ang": 2.354, "bond_order": 0.92, "charge": 0.31, "angle_from_the_leaving_atom": 92}, {"atoms": "Si2–O6", "group": "O(O)", "length_ang": 1.723, "bond_order": 0.65, "charge": -0.53, "hydrogen_bonds_accepted": 0, "angle_from_the_leaving_atom": 66}], "other_changing_bonds": [{"atoms": "H5–O6", "length_ang": 1.805, "bond_order": 0.17}, {"atoms": "O6–O7", "length_ang": 1.645, "bond_order": 0.72}]}, {"point": "the products' complex", "molecules": "Si₂CH₈O₂ + C₂H₄O₂ + 3 H₂O", "free_energy_at_25_C_kJ_per_mol": {"ωB97M-V": -436.2, "PBE0-D3(BJ)": -434.0, "r²SCAN-D4": -431.4, "LC-ωPBE-D3(BJ)": -438.7, "ωB97M-V in C-PCM": -429.5}, "energy_without_thermal_terms_by_ωB97M-V_kJ_per_mol": -497.8, "centre": "Si2", "centre's_charge": 1.42, "centre's_neighbours": [{"atoms": "Si2–H5", "group": "H(O), which leaves", "length_ang": 2.297, "bond_order": 0, "charge": 0.39}, {"atoms": "Si2–C1", "group": "CH₃", "length_ang": 1.852, "bond_order": 0.85, "charge": -0.91}, {"atoms": "Si2–O3", "group": "OH", "length_ang": 1.65, "bond_order": 0.78, "charge": -0.93, "hydrogen_bonds_accepted": 0}, {"atoms": "Si2–Si4", "group": "SiH₃", "length_ang": 2.359, "bond_order": 0.9, "charge": 0.26}, {"atoms": "Si2–O6", "group": "OH", "length_ang": 1.669, "bond_order": 0.72, "charge": -0.9, "hydrogen_bonds_accepted": 1}], "imaginary_modes_counted_as_real_per_cm": ["4i"]}], "barrier": {"at_25_C_kJ_per_mol": {"ωB97M-V": 108.8, "PBE0-D3(BJ)": 96.8, "r²SCAN-D4": 87.7, "LC-ωPBE-D3(BJ)": 126.1, "ωB97M-V in C-PCM": 115.0}, "range_over_the_methods_kJ_per_mol": 38.4, "that_range_as_percent_of_ωB97M-V's_barrier": 35, "by_ωB97M-V_it_runs": "from the separate reactants to saddle 3", "its_parts_by_ωB97M-V_kJ_per_mol": {"energy_in_a_vacuum": 48.8, "the_continuum": -0.4, "zero_point_energy": 4.9, "thermal_enthalpy": -1.8, "minus_T_times_entropy": 57.4}, "the_same_rise_by_the_structures'_B3LYP-D4_kJ_per_mol": 91.3}, "rates": [{"celsius": 25, "barrier_by_ωB97M-V_kJ_per_mol": 108.8, "log10_of_the_rate_per_second_with_1_mol_per_L_of_etchant": {"ωB97M-V": -6.3, "PBE0-D3(BJ)": -4.2, "r²SCAN-D4": -2.6, "LC-ωPBE-D3(BJ)": -9.3, "ωB97M-V in C-PCM": -7.4}, "log10_of_the_dilute_rate_constant_from_the_separate_reactants_by_ωB97M-V_L_per_mol_s": -6.3}, {"celsius": 80, "barrier_by_ωB97M-V_kJ_per_mol": 119.5, "log10_of_the_rate_per_second_with_1_mol_per_L_of_etchant": {"ωB97M-V": -4.8, "PBE0-D3(BJ)": -3.2, "r²SCAN-D4": -1.8, "LC-ωPBE-D3(BJ)": -7.4, "ωB97M-V in C-PCM": -5.7}}], "another_path": {"mechanism": "oxidation in one step", "points": ["the reactants' complex", {"point": "saddle 4", "what": "Between the two ends of its descents, Si2–O6 forms, H5–O6 forms, Si2–H5 breaks, O6–O7 breaks, H26 moves from O6 to O11, H27 moves from O11 to O12 and H28 moves from O12 to O10.", "unstable_mode_per_cm": "511i", "that_mode_mostly_changes": ["H5–O6", "O6–O7"], "free_energy_at_25_C_kJ_per_mol": {"ωB97M-V": 122.5, "PBE0-D3(BJ)": 104.8, "r²SCAN-D4": 75.4, "LC-ωPBE-D3(BJ)": 141.2, "ωB97M-V in C-PCM": 132.0}, "energy_without_thermal_terms_by_ωB97M-V_kJ_per_mol": 62.6, "centre": "Si2", "centre's_charge": 1.2, "centre's_neighbours": [{"atoms": "Si2–H5", "group": "H, which leaves", "length_ang": 1.544, "bond_order": 0.66, "charge": -0.17}, {"atoms": "Si2–C1", "group": "CH₃", "length_ang": 1.872, "bond_order": 0.82, "charge": -0.91, "angle_from_the_leaving_atom": 123}, {"atoms": "Si2–O3", "group": "OH", "length_ang": 1.693, "bond_order": 0.69, "charge": -0.89, "hydrogen_bonds_accepted": 1, "angle_from_the_leaving_atom": 119}, {"atoms": "Si2–Si4", "group": "SiH₃", "length_ang": 2.416, "bond_order": 0.82, "charge": 0.22, "angle_from_the_leaving_atom": 90}, {"atoms": "Si2–O6", "group": "O(O)", "length_ang": 1.874, "bond_order": 0.44, "charge": -0.52, "hydrogen_bonds_accepted": 1, "angle_from_the_leaving_atom": 63}], "other_changing_bonds": [{"atoms": "H5–O6", "length_ang": 1.816, "bond_order": 0.14}, {"atoms": "O6–O7", "length_ang": 1.637, "bond_order": 0.73}, {"atoms": "O11–H27", "length_ang": 1.497, "bond_order": 0.21}, {"atoms": "O12–H27", "length_ang": 1.042, "bond_order": 0.62}]}, "the products' complex"], "barrier_at_25_C_kJ_per_mol": {"ωB97M-V": 122.5, "PBE0-D3(BJ)": 104.8, "r²SCAN-D4": 75.4, "LC-ωPBE-D3(BJ)": 141.2, "ωB97M-V in C-PCM": 132.0}}, "rival_saddles": [{"between_the_same_states_as": "saddle 4", "point": "saddle 5", "what": "Between the two ends of its descents, Si2–O6 forms, H5–O6 forms, Si2–H5 breaks, O6–O7 breaks, H21 moves from O6 to O13 and H30 moves from O13 to O7.", "unstable_mode_per_cm": "790i", "that_mode_mostly_changes": ["H5–O6", "Si2–H5"], "free_energy_at_25_C_kJ_per_mol": {"ωB97M-V": 125.7, "PBE0-D3(BJ)": 94.5, "r²SCAN-D4": 59.5, "LC-ωPBE-D3(BJ)": 145.2, "ωB97M-V in C-PCM": 127.5}, "energy_without_thermal_terms_by_ωB97M-V_kJ_per_mol": 82.3, "centre": "Si2", "centre's_charge": 1.12, "centre's_neighbours": [{"atoms": "Si2–H5", "group": "H, which leaves", "length_ang": 1.582, "bond_order": 0.61, "charge": -0.08}, {"atoms": "Si2–C1", "group": "CH₃", "length_ang": 1.852, "bond_order": 0.9, "charge": -0.89, "angle_from_the_leaving_atom": 109}, {"atoms": "Si2–O3", "group": "OH", "length_ang": 1.652, "bond_order": 0.78, "charge": -0.89, "hydrogen_bonds_accepted": 1, "angle_from_the_leaving_atom": 106}, {"atoms": "Si2–Si4", "group": "SiH₃", "length_ang": 2.355, "bond_order": 0.94, "charge": 0.36, "angle_from_the_leaving_atom": 102}, {"atoms": "Si2–O6", "group": "OH(O)", "length_ang": 2.896, "bond_order": 0.09, "charge": -0.43, "hydrogen_bonds_accepted": 0, "angle_from_the_leaving_atom": 16}], "other_changing_bonds": [{"atoms": "H5–O6", "length_ang": 1.439, "bond_order": 0.26}, {"atoms": "O6–O7", "length_ang": 1.746, "bond_order": 0.62}], "other_imaginary_modes_counted_as_real_per_cm": ["9i"]}], "net_reaction": {"about": "That bond's reaction with the neutral reagent, between separate molecules in the continuum with no explicit water, each at 1 mol/L but for water, which is pure. The path's own products may differ from these, as by taking up water. Against eight measured equilibria, ωB97M-V's net reactions are 28 kJ/mol (109%) too favourable for the four in which HF replaces a borate's OH, and 6 (47%) off on average for the rest.", "smiles": "CC(=O)OO + C[SiH](O)[SiH3] >> CC(=O)O + C[Si](O)(O)[SiH3]", "free_energy_at_25_C_kJ_per_mol": {"ωB97M-V": -445.0, "PBE0-D3(BJ)": -435.5, "r²SCAN-D4": -432.1, "LC-ωPBE-D3(BJ)": -446.2, "CCSD(T)": -453.0, "ωB97M-V in C-PCM": -440.3}, "energy_without_thermal_terms_by_ωB97M-V_kJ_per_mol": -454.1}, "other_saddles_or_held_points": {"about": "These are the structures' own B3LYP-D4 energies, with no thermal terms, above the reactants' complex. None is on the paths above.", "list": [{"between": ["the products' complex", "a side reaction's product"], "is_a_saddle": true, "energy_kJ_per_mol": 72.9, "changing_bonds_ang": ["Si–O 1.86", "Si–H 1.59", "O–H 1.02", "H–O 1.80", "O–O 1.64", "O–H 1.54"]}, {"between": ["the products' complex", "intermediate 1"], "is_a_saddle": true, "energy_kJ_per_mol": 81.8, "changing_bonds_ang": ["Si–H 1.57", "H–O 1.81", "O–O 1.64"]}]}, "starts_in_the_search": 11017, "series": ["Si(SiH₃)(OH)R–H, in which what changes is the group R on the centre", "Si(SiH₃)(CH₃)(OH)–H with each etchant"], "structures_ang": {"the separate cluster": ["C -1.124 0.175 1.415", "Si -0.576 0.082 -0.359", "O -1.131 -1.384 -0.948", "Si 1.766 0.214 -0.574", "H -0.683 -0.644 2.006", "H -2.222 0.112 1.487", "H -0.802 1.132 1.858", "H -1.189 1.190 -1.148", "H -0.926 -1.612 -1.867", "H 2.182 0.013 -1.990", "H 2.265 1.547 -0.134", "H 2.438 -0.826 0.253"], "the reactants' complex": ["C -0.850 -1.957 1.920", "Si -1.290 -0.160 1.717", "O -1.190 0.201 0.094", "Si 0.106 1.258 2.977", "H -2.692 0.060 2.185", "O 0.247 -2.637 -2.345", "O 0.974 -2.131 -1.222", "C 1.420 -0.867 -1.393", "C 2.234 -0.429 -0.216", "O 1.188 -0.211 -2.389", "O 1.440 2.553 -2.133", "O -0.843 2.731 -0.645", "O -2.042 -1.506 -1.819", "H -1.481 -2.583 1.268", "H 0.205 -2.138 1.661", "H -1.012 -2.273 2.964", "H -2.688 -2.094 -1.398", "H 1.542 1.080 2.633", "H -0.056 0.963 4.429", "H -0.241 2.690 2.766", "H -0.683 -2.262 -2.175", "H 1.977 0.611 0.022", "H 2.074 -1.073 0.656", "H 3.296 -0.467 -0.508", "H 1.437 1.585 -2.304", "H 1.396 2.966 -3.009", "H -0.037 2.737 -1.223", "H -1.562 3.059 -1.205", "H -1.093 1.153 -0.196", "H -1.777 -0.860 -1.112"], "saddle 1": ["C -1.305 -1.626 2.180", "Si 0.424 -1.572 1.471", "O 0.676 -2.377 -0.019", "Si 1.739 0.343 1.775", "H 1.153 -2.578 2.337", "O -0.536 -0.149 -0.242", "O -1.252 0.975 0.277", "C -0.854 2.150 -0.196", "C -1.623 3.286 0.413", "O 0.041 2.295 -1.022", "O -1.444 -0.832 -2.560", "O 1.957 0.775 -2.258", "O 0.994 -1.580 -2.438", "H -1.830 -2.510 1.779", "H -1.240 -1.749 3.275", "H -1.902 -0.734 1.955", "H 1.112 -3.236 0.092", "H 0.981 1.615 1.888", "H 2.703 0.484 0.648", "H 2.557 0.227 3.019", "H 1.445 -0.650 -2.386", "H -2.017 3.922 -0.393", "H -2.442 2.933 1.052", "H -0.924 3.890 1.012", "H -1.236 -0.536 -1.609", "H -2.098 -1.543 -2.484", "H 2.729 0.789 -1.669", "H 1.250 1.262 -1.765", "H 0.013 -1.370 -2.665", "H 0.929 -1.905 -1.468"], "intermediate 1": ["C 0.796 -2.289 1.064", "Si 1.004 -0.591 0.282", "O 2.698 -0.745 -0.297", "Si 0.011 -0.406 -1.866", "H 1.449 0.566 1.112", "O -0.669 0.122 1.088", "O -1.873 -0.488 0.581", "C -2.634 -1.055 1.529", "C -3.851 -1.695 0.923", "O -2.360 -1.048 2.714", "O -0.618 2.682 0.390", "O 1.285 3.163 -1.163", "O 3.293 1.676 -1.147", "H 1.344 -3.050 0.486", "H 1.212 -2.283 2.087", "H -0.257 -2.596 1.129", "H 2.868 -1.453 -0.938", "H -0.809 -1.609 -2.200", "H 1.034 -0.305 -2.949", "H -0.889 0.771 -2.032", "H 3.971 2.038 -0.555", "H -3.942 -1.481 -0.149", "H -3.777 -2.783 1.076", "H -4.743 -1.336 1.459", "H -0.524 3.193 1.210", "H -0.689 1.721 0.674", "H 0.505 2.919 -0.487", "H 0.921 3.135 -2.065", "H 3.131 0.729 -0.837", "H 2.114 2.500 -1.120"], "saddle 2": ["C 0.808 -2.274 1.049", "Si 0.959 -0.561 0.289", "O 2.663 -0.686 -0.313", "Si -0.032 -0.381 -1.861", "H 1.412 0.593 1.118", "O -0.697 0.113 1.102", "O -1.890 -0.519 0.595", "C -2.656 -1.074 1.546", "C -3.860 -1.739 0.940", "O -2.393 -1.044 2.733", "O -0.630 2.704 0.371", "O 1.379 3.136 -1.188", "O 3.306 1.666 -1.118", "H 1.345 -3.018 0.439", "H 1.263 -2.277 2.055", "H -0.237 -2.598 1.149", "H 2.840 -1.383 -0.963", "H -0.819 -1.601 -2.209", "H 0.992 -0.243 -2.940", "H -0.961 0.774 -2.019", "H 3.958 2.025 -0.494", "H -3.958 -1.522 -0.130", "H -3.760 -2.826 1.087", "H -4.757 -1.404 1.481", "H -0.557 3.226 1.185", "H -0.719 1.756 0.670", "H 0.607 2.923 -0.546", "H 1.015 3.116 -2.090", "H 3.098 0.706 -0.811", "H 2.279 2.410 -1.128"], "intermediate 2": ["C 1.537 0.463 0.205", "Si -0.160 -0.099 0.754", "O 0.347 0.789 2.813", "Si -0.305 -2.097 1.972", "H -1.229 0.905 0.939", "O -0.936 -0.547 -0.802", "O -0.188 -1.578 -1.474", "C -0.962 -2.627 -1.842", "C -0.126 -3.672 -2.518", "O -2.153 -2.689 -1.627", "O -0.241 3.761 -0.437", "O -0.774 1.801 -2.315", "O 0.121 3.400 2.255", "H 1.793 0.024 -0.771", "H 1.555 1.560 0.105", "H 2.309 0.173 0.933", "H 0.918 3.913 2.458", "H -1.496 -2.069 2.864", "H -0.429 -3.289 1.091", "H 0.902 -2.281 2.823", "H -0.849 0.923 -1.881", "H 0.880 -3.306 -2.759", "H -0.049 -4.534 -1.836", "H -0.644 -4.001 -3.430", "H -0.008 3.500 1.278", "H -0.917 4.436 -0.603", "H -0.436 3.039 -1.085", "H -0.015 1.720 -2.911", "H 1.245 0.607 3.133", "H 0.311 1.777 2.669"], "saddle 3": ["C 2.205 -1.997 -1.416", "Si 1.490 -1.141 0.085", "O -0.224 -1.059 -0.638", "Si 0.830 -2.475 1.909", "H 2.836 -0.710 0.806", "O 1.680 0.562 0.258", "O 0.497 1.548 -0.323", "C -0.082 2.267 0.614", "C 0.327 2.104 2.046", "O -0.970 3.048 0.251", "O -0.857 0.056 -2.897", "O -2.600 1.628 -1.465", "O -2.351 -0.222 0.592", "H 1.525 -2.761 -1.822", "H 2.389 -1.250 -2.208", "H 3.169 -2.470 -1.174", "H -0.371 -0.643 -1.554", "H 1.959 -3.370 2.292", "H 0.539 -1.614 3.092", "H -0.368 -3.332 1.683", "H -1.009 -0.745 -0.076", "H 1.405 2.285 2.161", "H 0.135 1.069 2.366", "H -0.246 2.801 2.668", "H -1.507 0.697 -2.517", "H -0.155 0.602 -3.282", "H -2.065 2.310 -0.996", "H -3.394 2.080 -1.788", "H -2.178 0.274 1.407", "H -2.610 0.457 -0.074"], "the products' complex": ["C 0.419 -3.487 1.414", "Si -0.139 -2.017 0.434", "O -1.474 -2.459 -0.428", "Si 1.507 -1.161 -1.023", "H -0.608 0.092 1.214", "O -0.501 -0.831 1.552", "O -0.560 1.699 0.560", "C 0.452 2.384 0.363", "C 0.529 3.415 -0.721", "O 1.551 2.242 1.063", "O -2.586 1.592 -1.303", "O -2.210 -0.851 -2.449", "O 1.518 0.413 2.922", "H -0.389 -3.828 2.084", "H 1.295 -3.233 2.031", "H 0.692 -4.321 0.749", "H -1.865 1.693 -0.638", "H 1.864 -2.147 -2.081", "H 2.753 -0.828 -0.278", "H 1.043 0.080 -1.700", "H 2.354 -0.079 2.917", "H 1.194 4.240 -0.437", "H 0.952 2.924 -1.614", "H -0.474 3.784 -0.970", "H -2.456 2.324 -1.925", "H 1.496 1.512 1.775", "H -3.054 -1.117 -2.845", "H -2.374 0.052 -2.072", "H -1.773 -1.873 -1.175", "H 0.841 -0.216 2.579"], "saddle 4": ["C 0.866 1.451 -2.408", "Si 0.818 1.199 -0.554", "O -0.730 1.229 0.131", "Si 1.453 3.391 0.238", "H 1.986 0.575 0.239", "O 0.959 -0.670 -0.593", "O 0.040 -1.671 -1.506", "C -1.179 -1.886 -1.104", "C -1.939 -2.839 -1.989", "O -1.704 -1.365 -0.107", "O 1.491 -2.133 1.610", "O -0.810 -1.460 2.399", "O -0.725 1.043 2.845", "H 1.917 1.492 -2.744", "H 0.371 0.627 -2.946", "H 0.387 2.401 -2.694", "H -1.191 0.365 0.062", "H 1.507 3.481 1.732", "H 2.830 3.762 -0.221", "H 0.577 4.528 -0.194", "H -0.789 -0.460 2.673", "H -2.824 -2.313 -2.380", "H -1.328 -3.214 -2.819", "H -2.289 -3.678 -1.368", "H 2.240 -1.747 2.090", "H 1.410 -1.604 0.769", "H 0.171 -1.750 2.205", "H -1.227 -1.465 1.489", "H -1.522 1.413 3.256", "H -0.768 1.299 1.887"], "saddle 5": ["C 0.780 3.077 1.374", "Si -0.368 2.015 0.383", "O -1.168 0.982 1.393", "Si -1.820 3.117 -1.108", "H 0.485 1.112 -0.598", "O 0.870 -0.219 -0.982", "O 1.424 -1.781 -1.532", "C 0.435 -2.605 -1.736", "C 0.891 -3.931 -2.311", "O -0.755 -2.372 -1.516", "O -2.442 -0.929 0.107", "O 0.484 -0.327 3.194", "O 2.344 -0.456 1.203", "H 0.201 3.719 2.059", "H 1.467 2.455 1.970", "H 1.373 3.723 0.708", "H -1.705 0.260 0.943", "H -2.656 2.113 -1.816", "H -2.710 4.053 -0.371", "H -1.030 3.883 -2.106", "H 1.447 -0.310 -0.152", "H 0.451 -4.741 -1.711", "H 1.983 -4.025 -2.335", "H 0.493 -4.007 -3.336", "H -3.118 -0.573 -0.489", "H -1.785 -1.370 -0.483", "H 0.092 -1.181 3.435", "H -0.194 0.117 2.634", "H 1.724 -0.492 1.976", "H 2.807 -1.308 1.202"]}, "run_times": ["search by a learned potential (OrbMol-v2) plus a model of solvation, 2 runs (30 atoms): 424 to 1,261 s each on 32 vCPUs (AMD EPYC).", "convergence of saddles, with the descents to their ends, by B3LYP-D4 in C-PCM water, in PySCF, 9 runs (30 atoms): 523 to 2,327 s each on 8 vCPUs (AMD EPYC, Intel Xeon).", "relaxation of the lowest candidates by B3LYP-D4 in C-PCM water, in PySCF, 7 runs (30 atoms): 59 to 673 s each on 8 vCPUs (AMD EPYC, Intel Xeon).", "vibrations by B3LYP-D4 in C-PCM water, in PySCF, 10 runs (30 atoms): 507 to 660 s each on 32 vCPUs (AMD EPYC, Intel Xeon).", "def2-TZVPD single points in PySCF, in four functionals in SMD water, and in ωB97M-V also in C-PCM and a vacuum, 12 runs (30 atoms): 553 to 956 s each on 8 vCPUs (AMD EPYC, Intel Xeon).", "search by a learned potential (OrbMol-v2) plus a model of solvation, 4 runs (12 to 18 atoms): 20 to 634 s each on 16 vCPUs (AMD EPYC).", "relaxation of the lowest candidates by B3LYP-D4 in C-PCM water, in PySCF, 5 runs (8 to 18 atoms): 30 to 246 s each on 4 vCPUs (AMD EPYC).", "vibrations by B3LYP-D4 in C-PCM water, in PySCF, 4 runs (8 to 13 atoms): 50 to 262 s each on 4 vCPUs (AMD EPYC).", "vibrations by B3LYP-D4 in C-PCM water, in PySCF (18 atoms): 214 s on 16 vCPUs (AMD EPYC).", "search by a learned potential (OrbMol-v2) plus a model of solvation, 2 runs (8 to 9 atoms): 22 to 279 s each on 4 vCPUs (AMD EPYC).", "def2-TZVPD single points in PySCF, in four functionals in SMD water, and in ωB97M-V also in C-PCM and a vacuum, 5 runs (8 to 18 atoms): 44 to 325 s each on 4 vCPUs (AMD EPYC)."]}